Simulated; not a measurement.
{"formula": "HgInGaTe4", "space_group": "I-4", "property": "refractive index and optical absorption", "method": {"name": "r²SCAN+rVV10 by independent particles, moved to HSE06's gap, without excitons, local fields, phonons or spin–orbit coupling", "program": "dft", "known_error": "In our tests on 54 crystals with direct gaps over 1.2 eV, it missed the refractive index measured below the gap by 3% on average, while Abbe numbers were about a quarter too high, and absorption near the edge was often only half the measured."}, "notes": ["If p, d or f levels of Hg and Te form a band edge, spin–orbit coupling mixes them, which can shrink the spread between polarisations.", "The onsets share the error of HSE06's gap. In our tests on 150 semiconductors to which it gave 1 to 4 eV, HSE06 missed the measured gap by 0.3 eV on average, and was up to about 1 eV too narrow in ionic ones.", "The remaining notes are on the crystal's structure and ground state.", "Without spin–orbit coupling, a narrow gap in r²SCAN+rVV10 of a compound of Sb, Te, Hg or Tl can be too wide as well as too narrow.", "With spin–orbit coupling a gap in r²SCAN+rVV10 is usually too narrow, so it needn't be nearer the real one than the gap without."], "caution": "Some of these results are doubtful; see the notes after them.", "values": {"refractive_index_at_long_wavelengths": 3.11, "electronic_permittivity": 9.7, "refractive_index_at_589_nm": 3.82, "refractive_index_at_589_nm_by_polarisation": {"across c": 3.84, "along c": 3.78}, "birefringence_at_long_wavelengths": 0.072, "birefringence_at_589_nm": 0.062, "abbe_number": null, "onset_of_direct_absorption_at_1_per_μm_eV": 1.49, "onset_above_band_gap_eV": 0.07, "onset_of_direct_absorption_at_10_per_μm_eV": 2.32, "direct_absorption_at_589_nm_per_μm": 4.9, "efficiency_of_an_ideal_solar_cell_0.5_μm_thick_by_direct_absorption_percent": 30.0}, "structure": {"cell": {"a": 6.18, "c": 12.177}, "sites": [["Hg", "2a", 0, 0, 0], ["In", "2c", 0, 0.5, 0.25], ["Ga", "2b", 0, 0, 0.5], ["Te", "8g", 0.2076, 0.2623, 0.6336]], "relaxed_in": "r²SCAN+rVV10", "starting_structure": "a calculated one from the Open Quantum Materials Database"}, "ground_state": {"method": "r²SCAN+rVV10", "program": "dft", "energy_above_hull_meV_per_atom": 0, "magnetic_order": "none"}, "notes_on_the_results": {"notes": ["Every transition is moved up by 0.37 eV, which makes the least direct gap 1.42 eV, as in HSE06. That is also its band gap.", "The transition across r²SCAN+rVV10's least direct gap, at Γ, is allowed: its Kane energy 2|p|²/m is 6.50 eV, as a mean over polarisations (9.7 across c and 0.00 along c). That is summed over the 2 transitions within about 0.03 eV of the lowest. Another strong transition lies only 0.11 eV higher, and isn't counted.", "Some polarisation reaches 1 per μm at 1.46 eV, and at 1.56 eV all of them do, a spread of 0.11 eV. By axis, it is first reached at 1.46 eV across c and 1.56 eV along c.", "Up to 8 eV, the mean ε₂, smoothed by 0.1 eV, has peaks of 13 at 2.8 eV and 12 at 4.0 eV.", "Light of 589 nm lies above the direct gap, so the index there is the real part of a complex one, which we haven't tested and which can change fast with the wavelength. The mean index rises by 0.9559 from 656 to 486 nm, for an Abbe number of 3.0, which doesn't count, since the crystal absorbs at or near those wavelengths.", "Sunlight (AM1.5G) offers 32.0 mA/cm² above the band gap of 1.42 eV, of which a film 500 nm thick on a mirror, with no reflection at its front, absorbs 29.1. With only the radiative loss of a perfect absorber with that gap, a film's efficiency would be 30.0%.", "Spin–orbit coupling, which is left out, narrows the least direct gap by 0.31 eV, and may move the onsets by as much. The absorption at 589 nm could then be much stronger. A solar cell's efficiency could be far from this one."]}, "run_times": {"this_property": ["HSE06 single point with band energies (7 atoms, 75 k-points, bands at 3 k-points): 22 s on 16 vCPUs (Intel Xeon).", "r²SCAN+rVV10 single point with independent-particle optics (7 atoms, 75 k-points, 96 bands, k·p interpolation between the k-points): 53 s on 4 vCPUs (Intel Xeon).", "r²SCAN+rVV10 single point with independent-particle optics (7 atoms, 75 k-points, 1 k-point for the optics, 13 empty bands): 41 s on 4 vCPUs (Intel Xeon).", "Together these used 12 vCPU-minutes."]}}